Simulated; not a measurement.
{"formula": "Ba2MgWO6", "space_group": "Fm-3m", "property": "point defect", "of": {"defect": "N on O's site"}, "method": {"name": "DD-RSH-CAM supercell at one k-point, with the atoms held where r²SCAN left them after a search in PBEsol, and corrected for its size", "program": "VASP 6.6.1, with our DFT code for the band gap and the permittivities, and pydefect 0.10.1 for the correction", "known_error": "Four deep acceptors' levels were 0.4 to 1.2 eV deeper than measured."}, "notes": ["Each charge's spin was chosen at a k-point that splits degenerate levels, and in PBEsol unless another came close there, so a higher one may be the true one. Only the nearest neighbours are listed, so longer bonds may be left out.", "The remaining notes are on the crystal's structure and ground state.", "In a wide-gap oxide of Ti, V, Nb, Ta, Mo or W, the gap in r²SCAN is typically 0 to 15% below the measured edge of absorption, by our tests."], "caution": "Some of these results are doubtful; see the notes after them.", "structure": {"cell": {"a": 8.113}, "sites": [["Ba", "8c", 0.25, 0.25, 0.25], ["Mg", "4a", 0, 0, 0], ["W", "4b", 0.5, 0.5, 0.5], ["O", "24e", 0.262, 0, 0]], "relaxed_in": "r²SCAN", "starting_structure": "a measured one from the Crystallography Open Database"}, "values": {"host_band_gap_eV": 5.53, "stable_charges": [3, 2, 1, -1], "further_charges_may_be_stable": true, "transition_levels": [{"charges": "+3/+2", "above_valence_band_eV": 0.99, "below_conduction_band_eV": 4.54}, {"charges": "+2/+1", "above_valence_band_eV": 2.18, "below_conduction_band_eV": 3.35}, {"charges": "+1/-1", "above_valence_band_eV": 2.48, "below_conduction_band_eV": 3.05}]}, "ground_state": {"method": "r²SCAN", "program": "our DFT code", "energy_above_hull_meV_per_atom": 0, "magnetic_order": "none"}, "notes_on_the_results": {"notes": ["Charges from +3 to −1 were calculated, in a supercell of 60 atoms whose images lie 9.9 Å apart. There, at one mean-value k-point, away from Γ, VASP relaxed 17 defect structures with PBEsol, and then, with r²SCAN, the best at each charge that the defect held. A relaxation stops, often at its first step in the second functional, once it is predicted to gain under 4 meV more in the first or 8 meV in the second, and that gain is counted. One that runs out of steps may have up to 50 meV left. The size correction (after Kumagai and Oba) uses a static permittivity of 21.", "VASP then ran DD-RSH-CAM on five of the defect's structures and on the perfect cell, with the atoms held. Those are the states that were stable in r²SCAN or might become so, and the hybrid hasn't tested any other charge. The valence-band top is the perfect cell's highest level, moved by r²SCAN's step from its k-point to the true top, and the gap of 5.5 eV is DD-RSH-CAM's by our DFT code. These values leave out spin–orbit coupling, which narrows the ground state's gap by 0.03 eV. DD-RSH-CAM's share of exact exchange falls from 100% at short range to 24% at long range, which is the inverse of the crystal's electronic permittivity, and is half way between at 0.3 Å. Where a band edge is made of d levels whose shell isn't full, DD-RSH-CAM's gap can be far too wide: by 1 to 3 eV in the monoxides from MnO to NiO (Liu et al., 2020, J. Phys.: Condens. Matter 32, 015502). In our tests it is 0.7 eV too wide in TiO₂, whose shell is empty, and in LiCoO₂, whose cobalt has no moment, it is 6.5 eV where HSE06 gives 4.2.", "As the Fermi level rises through the gap, the defect's charge goes from +3 to +2, then +1, then −1. (+3/+2) lies 0.99 eV above the valence-band top and 4.54 eV below the conduction-band bottom. (+2/+1) lies 2.18 eV above the valence-band top and 3.35 eV below the conduction-band bottom. (+1/−1) lies 2.48 eV above the valence-band top and 3.05 eV below the conduction-band bottom. It takes more than one electron at once, but there the charge 0 lies 0.04 eV higher, so near that a negative U isn't shown.", "Counting from the valence-band top, the study from r²SCAN's energies, in HSE06's gap of 4.3 eV, has (+3/+2) at 0.34 eV; (+2/+1) at 1.09 eV; (+1/0) at 1.46 eV; (0/−1) at 1.68 eV. That puts (+3/+2) 3.98 eV, (+2/+1) 3.23 eV, (+1/0) 2.86 eV and (0/−1) 2.64 eV below HSE06's conduction-band bottom.", "At a charge of −1, it has 1 W at 1.80 Å and 1 Mg at 2.14 Å, where O had 1 W at 1.93 Å and 1 Mg at 2.13 Å. At a charge of +1, with two unpaired electrons and 68% of the atoms' spin on one N, it has 1 W at 2.14 Å, 1 Mg at 2.17 Å and 4 Ba at 2.93 Å, where O had 1 W at 1.93 Å, 1 Mg at 2.13 Å and 4 Ba at 2.87 Å. At a charge of +2, with one unpaired electron and 57% of the atoms' spin on one N, it has 1 O at 1.37 Å and 1 W at 2.00 Å, where O had 1 W at 1.93 Å and 1 Mg at 2.13 Å (of which 1 Mg is now 3.31 Å away), and lies 1.5 Å off the site. At a charge of +3, it has 1 O at 1.28 Å and 1 W at 2.00 Å, where O had 1 W at 1.93 Å and 1 Mg at 2.13 Å (of which 1 Mg is now 3.61 Å away), and lies 1.7 Å off the site.", "At a charge of +3, DD-RSH-CAM leaves a force of 1.8 eV/Å, net of any in the perfect cell, on an atom, so that state might gain up to some tenths of an eV by relaxing.", "In the study in r²SCAN, the last hole at a charge of +3 is bound hardly more deeply, if at all, than one that traps itself in the perfect crystal, which gains 0.46 eV with its self-interaction avoided. So it may belong or pass to the host, and that charge may not be stable."]}, "run_times": {"this_property": ["Our DFT code, r²SCAN DFPT permittivity and Born charges with their ground state (10 atoms, 4×4×4 k-mesh, further k-points of its own for the field's response): 10 s on 4 vCPUs (AMD EPYC).", "Our DFT code, RPA@r²SCAN dielectric matrix at one q-point with its ground state (10 atoms, 4 k-points, 1,198 empty bands, 150 eV screening cutoff): 9 s on 16 vCPUs (AMD EPYC).", "Our DFT code, DD-RSH-CAM single point (10 atoms, 4×4×4 k-mesh): 16 s on 16 vCPUs (AMD EPYC).", "Our DFT code, HSE06 single point (10 atoms, 4×4×4 k-mesh): 11 s on 16 vCPUs (AMD EPYC).", "Our DFT code, r²SCAN single point with band energies (10 atoms, 5×5×5 k-mesh, bands at 4 k-points): 7 s on 4 vCPUs (Intel Xeon Platinum 8488C).", "Our DFT code, r²SCAN DFPT Γ-point phonons, permittivity and Born charges with their ground state (10 atoms, 4×4×4 k-mesh, further k-points of its own for the field's response): 27 s on 4 vCPUs (AMD EPYC).", "pydefect, finite-size charge corrections, 23 runs: 2 to 3 s each on 4 vCPUs (AMD EPYC), summing to 57 s.", "Its runs, timed or not, include those on the perfect crystal, and the semilocal search for the defect's structures."]}}